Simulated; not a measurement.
{"material": "amorphous Y₀.₇Tb₀.₃O₁.₀₉N₀.₂₇ on 4H-SiC", "family": "amorphous insulators on GaN and silicon carbide", "design": {"channel": "4H-SiC", "host": "Y", "guest": "Tb", "share": 0.3, "nitrogen": 0.2}, "what": "one periodic stack of partly crystallised Y₀.₇Tb₀.₃O₁.₀₉N₀.₂₇ and 4H-SiC(0001), with two interfaces", "formula": "Tb12Y28C120H24N14O51Si120", "method": "Quenched from the melt with the learned potential PET-MAD, and partly relaxed in r²SCAN (our DFT code) with the channel's inner planes held. The barriers use this stack's line-up, HSE06 edges for the channel, and dielectric-dependent PBE0 edges for the vibrating glass. The channel is two mirrored halves, whose backs are capped with hydrogen and face each other across a gap.", "check_against_measurements": {"summary": "Barriers for holes were compared with 18 photoemission values from three groups, mostly of simple oxides on GaN. A change of insulator within one group's values was 0.63 eV off, against 1.03 eV for predicting no change, but among the metal oxides alone it was hardly better than predicting no change. Barriers for electrons failed the same check (1.6 eV off, no better than no change), and oxynitrides, the interface's own dipole and the other properties are unchecked.", "properties": {"barrier for holes": {"bar": "missed, with an error in a change of 0.63 eV, where 0.5 was allowed and predicting no change gives 1.03", "least_change_taken_as_resolved": "0.65 eV"}}, "failed": {"barrier for electrons": "an error in a change of 1.63 eV, against a bar of 0.50 and 1.60 for predicting no change"}}, "known_limit": "Against 12 measured cases on GaN and SiC, ten of this method's conduction edges were within about 0.8 eV, as often high as low. MgO's was about 3 eV too low, and that of an oxide of Al and Ti 1.5 eV too high. So a change in the barrier for electrons between insulators was no better than predicting none. Where our DFT code holds a lanthanide's 4f shell in the core, it uses pslibrary's PAW files with an added f projector. That projector was set by agreement with VASP, so a repeat in VASP isn't wholly independent.", "caveats": ["The learned potential treated Tb as Y. DFT has Tb with its 4f shell in the core, so the edges leave out any 4f levels.", "By our own rule, a cell is partly crystallised if its cations' strongest Bragg peak is over half a perfect crystal's. Glassy ones have 0.15 to 0.4 of it, and some lie between.", "The hybrid's gaps of these glasses can miss those of real films by about 2 eV either way. Silica's is 9.9 eV against a measured 8.9 (Afanas'ev and Stesmans, 2000), and MgO's barriers on GaN are 2.3 eV for holes and 0.1 for electrons, against a measured 1.2 and 2.8 (Supardan and colleagues, 2019)."], "quench_ps": 14.1, "partly_crystallised": true, "strongest_bragg_peak_of_the_cations": 0.574, "barriers_ev": {"electrons": 0.119, "holes": 0.59}, "r2scan_gap_at_one_k_point_ev": 1.199, "largest_force_left_ev_angstrom": 0.083, "structure_from_learned_potential": {"lattice_angstrom": [[9.228, 5.328, 0.0], [-9.228, 5.328, 0.0], [0.0, 0.0, 47.042]], "sites_fractional": [["Si", 0.0048, 0.5045, 0.5838], ["Si", 0.1685, 0.8364, 0.5812], ["Si", 0.0035, 0.003, 0.5824], ["Si", 0.1672, 0.3376, 0.582], ["Si", 0.3364, 0.6752, 0.5834], ["Si", 0.3332, 0.1707, 0.5839], ["Si", 0.5, 0.5024, 0.5839], ["Si", 0.6681, 0.8401, 0.5836], ["Si", 0.5045, 0.0063, 0.5842], ["Si", 0.6705, 0.3393, 0.5847], ["Si", 0.8364, 0.671, 0.5846], ["Si", 0.8378, 0.1696, 0.5832], ["C", 0.169, 0.6701, 0.569], ["C", 0.3368, 0.0054, 0.57], ["C", 0.1687, 0.1705, 0.569], ["C", 0.3357, 0.5058, 0.5698], ["C", 0.502, 0.8394, 0.5695], ["C", 0.5015, 0.3362, 0.5704], ["C", 0.6683, 0.6698, 0.5706], ["C", 0.8361, 0.0015, 0.5691], ["C", 0.669, 0.1718, 0.5699], ["C", 0.8365, 0.5047, 0.5705], ["C", 0.0003, 0.835, 0.5692], ["C", 0.0022, 0.3383, 0.5688], ["Si", 0.1669, 0.6671, 0.5291], ["Si", 0.3339, 0.0007, 0.5294], ["Si", 0.1669, 0.1673, 0.5291], ["Si", 0.334, 0.5012, 0.5295], ["Si", 0.5004, 0.8346, 0.5295], ["Si", 0.5003, 0.3337, 0.5298], ["Si", 0.667, 0.6671, 0.5299], ["Si", 0.8336, 1.0, 0.5293], ["Si", 0.6668, 0.1676, 0.5298], ["Si", 0.8336, 0.5005, 0.5299], ["Si", 0.9997, 0.833, 0.5291], ["Si", 0.0001, 0.3342, 0.5292], ["C", 0.1667, 0.5, 0.5158], ["C", 0.3333, 0.8333, 0.5158], ["C", 0.1667, 1.0, 0.5158], ["C", 0.3333, 0.3333, 0.5158], ["C", 0.5, 0.6667, 0.5158], ["C", 0.5, 0.1667, 0.5158], ["C", 0.6667, 0.5, 0.5158], ["C", 0.8333, 0.8333, 0.5158], ["C", 0.6667, 1.0, 0.5158], ["C", 0.8333, 0.3333, 0.5158], ["C", 0.0, 0.6667, 0.5158], ["C", 0.0, 0.1667, 0.5158], ["Si", 0.1667, 0.5, 0.4755], ["Si", 0.3333, 0.8333, 0.4755], ["Si", 0.1667, 1.0, 0.4755], ["Si", 0.3333, 0.3333, 0.4755], ["Si", 0.5, 0.6667, 0.4755], ["Si", 0.5, 0.1667, 0.4755], ["Si", 0.6667, 0.5, 0.4755], ["Si", 0.8333, 0.8333, 0.4755], ["Si", 0.6667, 1.0, 0.4755], ["Si", 0.8333, 0.3333, 0.4755], ["Si", 0.0, 0.6667, 0.4755], ["Si", 0.0, 0.1667, 0.4755], ["C", 0.1667, 0.6667, 0.4621], ["C", 0.3333, 0.0, 0.4621], ["C", 0.1667, 0.1667, 0.4621], ["C", 0.3333, 0.5, 0.4621], ["C", 0.5, 0.8333, 0.4621], ["C", 0.5, 0.3333, 0.4621], ["C", 0.6667, 0.6667, 0.4621], ["C", 0.8333, 0.0, 0.4621], ["C", 0.6667, 0.1667, 0.4621], ["C", 0.8333, 0.5, 0.4621], ["C", 0.0, 0.8333, 0.4621], ["C", 0.0, 0.3333, 0.4621], ["Si", 0.1667, 0.6667, 0.422], ["Si", 0.3333, 0.0, 0.422], ["Si", 0.1667, 0.1667, 0.422], ["Si", 0.3333, 0.5, 0.422], ["Si", 0.5, 0.8333, 0.422], ["Si", 0.5, 0.3333, 0.422], ["Si", 0.6667, 0.6667, 0.422], ["Si", 0.8333, 0.0, 0.422], ["Si", 0.6667, 0.1667, 0.422], ["Si", 0.8333, 0.5, 0.422], ["Si", 0.0, 0.8333, 0.422], ["Si", 0.0, 0.3333, 0.422], ["C", 1.0, 0.5, 0.4087], ["C", 0.1667, 0.8333, 0.4087], ["C", 0.0, 0.0, 0.4087], ["C", 0.1667, 0.3333, 0.4087], ["C", 0.3333, 0.6667, 0.4087], ["C", 0.3333, 0.1667, 0.4087], ["C", 0.5, 0.5, 0.4087], ["C", 0.6667, 0.8333, 0.4087], ["C", 0.5, 1.0, 0.4087], ["C", 0.6667, 0.3333, 0.4087], ["C", 0.8333, 0.6667, 0.4087], ["C", 0.8333, 0.1667, 0.4087], ["Si", 1.0, 0.5, 0.3685], ["Si", 0.1667, 0.8333, 0.3685], ["Si", 0.0, 0.0, 0.3685], ["Si", 0.1667, 0.3333, 0.3685], ["Si", 0.3333, 0.6667, 0.3685], ["Si", 0.3333, 0.1667, 0.3685], ["Si", 0.5, 0.5, 0.3685], ["Si", 0.6667, 0.8333, 0.3685], ["Si", 0.5, 1.0, 0.3685], ["Si", 0.6667, 0.3333, 0.3685], ["Si", 0.8333, 0.6667, 0.3685], ["Si", 0.8333, 0.1667, 0.3685], ["C", 0.1667, 0.6667, 0.355], ["C", 0.3333, 0.0, 0.355], ["C", 0.1667, 0.1667, 0.355], ["C", 0.3333, 0.5, 0.355], ["C", 0.5, 0.8333, 0.355], ["C", 0.5, 0.3333, 0.355], ["C", 0.6667, 0.6667, 0.355], ["C", 0.8333, 0.0, 0.355], ["C", 0.6667, 0.1667, 0.355], ["C", 0.8333, 0.5, 0.355], ["C", 0.0, 0.8333, 0.355], ["C", 0.0, 0.3333, 0.355], ["H", 0.1667, 0.6667, 0.3323], ["H", 0.3333, 0.0, 0.3323], ["H", 0.1667, 0.1667, 0.3323], ["H", 0.3333, 0.5, 0.3323], ["H", 0.5, 0.8333, 0.3323], ["H", 0.5, 0.3333, 0.3323], ["H", 0.6667, 0.6667, 0.3323], ["H", 0.8333, 0.0, 0.3323], ["H", 0.6667, 0.1667, 0.3323], ["H", 0.8333, 0.5, 0.3323], ["H", 0.0, 0.8333, 0.3323], ["H", 0.0, 0.3333, 0.3323], ["Si", 0.001, 0.5057, 0.9976], ["Si", 0.1726, 0.8359, 0.0011], ["Si", 0.9997, 0.0043, 0.0082], ["Si", 0.1625, 0.3367, 0.0008], ["Si", 0.333, 0.6691, 0.0007], ["Si", 0.3236, 0.1625, 0.9984], ["Si", 0.4974, 0.499, 0.9979], ["Si", 0.6603, 0.8299, 0.998], ["Si", 0.5021, 0.0026, 0.0002], ["Si", 0.6636, 0.3377, 0.9979], ["Si", 0.8387, 0.6792, 0.9967], ["Si", 0.8336, 0.1718, 0.9988], ["C", 0.165, 0.6668, 0.0137], ["C", 0.3353, 0.0031, 0.0137], ["C", 0.1653, 0.1718, 0.0148], ["C", 0.3336, 0.501, 0.013], ["C", 0.5007, 0.8354, 0.0137], ["C", 0.4949, 0.332, 0.012], ["C", 0.6657, 0.6669, 0.0116], ["C", 0.8289, 0.0002, 0.0122], ["C", 0.6683, 0.1722, 0.0126], ["C", 0.8333, 0.5062, 0.0108], ["C", 0.0044, 0.8385, 0.0137], ["C", 0.9968, 0.3375, 0.0131], ["Si", 0.1662, 0.6662, 0.0535], ["Si", 0.3343, 0.0008, 0.0535], ["Si", 0.1676, 0.1683, 0.0547], ["Si", 0.334, 0.5003, 0.0533], ["Si", 0.5001, 0.8334, 0.0535], ["Si", 0.4994, 0.3332, 0.0526], ["Si", 0.6659, 0.6658, 0.0525], ["Si", 0.8314, 0.9999, 0.0539], ["Si", 0.6672, 0.1686, 0.053], ["Si", 0.833, 0.5009, 0.0522], ["Si", 0.0005, 0.833, 0.0542], ["Si", 0.999, 0.3348, 0.0532], ["C", 0.1667, 0.5, 0.0668], ["C", 0.3333, 0.8333, 0.0668], ["C", 0.1667, 1.0, 0.0668], ["C", 0.3333, 0.3333, 0.0668], ["C", 0.5, 0.6667, 0.0668], ["C", 0.5, 0.1667, 0.0668], ["C", 0.6667, 0.5, 0.0668], ["C", 0.8333, 0.8333, 0.0668], ["C", 0.6667, 1.0, 0.0668], ["C", 0.8333, 0.3333, 0.0668], ["C", 0.0, 0.6667, 0.0668], ["C", 0.0, 0.1667, 0.0668], ["Si", 0.1667, 0.5, 0.107], ["Si", 0.3333, 0.8333, 0.107], ["Si", 0.1667, 1.0, 0.107], ["Si", 0.3333, 0.3333, 0.107], ["Si", 0.5, 0.6667, 0.107], ["Si", 0.5, 0.1667, 0.107], ["Si", 0.6667, 0.5, 0.107], ["Si", 0.8333, 0.8333, 0.107], ["Si", 0.6667, 1.0, 0.107], ["Si", 0.8333, 0.3333, 0.107], ["Si", 0.0, 0.6667, 0.107], ["Si", 0.0, 0.1667, 0.107], ["C", 0.1667, 0.6667, 0.1205], ["C", 0.3333, 0.0, 0.1205], ["C", 0.1667, 0.1667, 0.1205], ["C", 0.3333, 0.5, 0.1205], ["C", 0.5, 0.8333, 0.1205], ["C", 0.5, 0.3333, 0.1205], ["C", 0.6667, 0.6667, 0.1205], ["C", 0.8333, 0.0, 0.1205], ["C", 0.6667, 0.1667, 0.1205], ["C", 0.8333, 0.5, 0.1205], ["C", 0.0, 0.8333, 0.1205], ["C", 0.0, 0.3333, 0.1205], ["Si", 0.1667, 0.6667, 0.1606], ["Si", 0.3333, 0.0, 0.1606], ["Si", 0.1667, 0.1667, 0.1606], ["Si", 0.3333, 0.5, 0.1606], ["Si", 0.5, 0.8333, 0.1606], ["Si", 0.5, 0.3333, 0.1606], ["Si", 0.6667, 0.6667, 0.1606], ["Si", 0.8333, 0.0, 0.1606], ["Si", 0.6667, 0.1667, 0.1606], ["Si", 0.8333, 0.5, 0.1606], ["Si", 0.0, 0.8333, 0.1606], ["Si", 0.0, 0.3333, 0.1606], ["C", 1.0, 0.5, 0.1738], ["C", 0.1667, 0.8333, 0.1738], ["C", 0.0, 0.0, 0.1738], ["C", 0.1667, 0.3333, 0.1738], ["C", 0.3333, 0.6667, 0.1738], ["C", 0.3333, 0.1667, 0.1738], ["C", 0.5, 0.5, 0.1738], ["C", 0.6667, 0.8333, 0.1738], ["C", 0.5, 1.0, 0.1738], ["C", 0.6667, 0.3333, 0.1738], ["C", 0.8333, 0.6667, 0.1738], ["C", 0.8333, 0.1667, 0.1738], ["Si", 1.0, 0.5, 0.2141], ["Si", 0.1667, 0.8333, 0.2141], ["Si", 0.0, 0.0, 0.2141], ["Si", 0.1667, 0.3333, 0.2141], ["Si", 0.3333, 0.6667, 0.2141], ["Si", 0.3333, 0.1667, 0.2141], ["Si", 0.5, 0.5, 0.2141], ["Si", 0.6667, 0.8333, 0.2141], ["Si", 0.5, 1.0, 0.2141], ["Si", 0.6667, 0.3333, 0.2141], ["Si", 0.8333, 0.6667, 0.2141], ["Si", 0.8333, 0.1667, 0.2141], ["C", 0.1667, 0.6667, 0.2275], ["C", 0.3333, 0.0, 0.2275], ["C", 0.1667, 0.1667, 0.2275], ["C", 0.3333, 0.5, 0.2275], ["C", 0.5, 0.8333, 0.2275], ["C", 0.5, 0.3333, 0.2275], ["C", 0.6667, 0.6667, 0.2275], ["C", 0.8333, 0.0, 0.2275], ["C", 0.6667, 0.1667, 0.2275], ["C", 0.8333, 0.5, 0.2275], ["C", 0.0, 0.8333, 0.2275], ["C", 0.0, 0.3333, 0.2275], ["H", 0.1667, 0.6667, 0.2502], ["H", 0.3333, 0.0, 0.2502], ["H", 0.1667, 0.1667, 0.2502], ["H", 0.3333, 0.5, 0.2502], ["H", 0.5, 0.8333, 0.2502], ["H", 0.5, 0.3333, 0.2502], ["H", 0.6667, 0.6667, 0.2502], ["H", 0.8333, 0.0, 0.2502], ["H", 0.6667, 0.1667, 0.2502], ["H", 0.8333, 0.5, 0.2502], ["H", 0.0, 0.8333, 0.2502], ["H", 0.0, 0.3333, 0.2502], ["N", 0.6862, 0.7568, 0.7308], ["Y", 0.4687, 0.1168, 0.7126], ["O", 0.2348, 0.3918, 0.7769], ["O", 0.3332, 0.6731, 0.9667], ["Tb", 0.9482, 0.3877, 0.7137], ["N", 0.999, 0.9891, 0.6803], ["Tb", 0.247, 0.954, 0.7732], ["Y", 0.06, 0.9302, 0.9435], ["O", 0.2109, 0.944, 0.8227], ["O", 0.2271, 0.1978, 0.8491], ["N", 0.4411, 0.6518, 0.6704], ["Y", 0.4326, 0.3268, 0.6553], ["N", 0.2872, 0.1429, 0.9632], ["N", 0.1809, 0.5634, 0.8262], ["N", 0.7888, 0.7797, 0.8092], ["O", 0.8412, 0.6776, 0.6198], ["Y", 0.6732, 0.9986, 0.9326], ["Tb", 0.9473, 0.3877, 0.8302], ["Tb", 0.1706, 0.1565, 0.7093], ["Y", 0.9911, 0.1957, 0.7719], ["N", 0.4394, 0.3251, 0.7171], ["O", 0.2284, 0.4973, 0.919], ["O", 0.6626, 0.1799, 0.9121], ["N", 0.0467, 0.0132, 0.7719], ["Y", 0.4697, 0.6572, 0.9304], ["O", 0.9467, 0.3679, 0.6682], ["Tb", 0.1709, 0.5928, 0.7747], ["Tb", 0.2285, 0.0171, 0.8756], ["O", 0.2426, 0.9949, 0.7258], ["O", 0.3327, 0.6839, 0.6181], ["Tb", 0.2542, 0.3965, 0.8235], ["Y", 0.0221, 0.9822, 0.8193], ["O", 0.1489, 0.7573, 0.6625], ["Y", 0.4312, 0.3641, 0.7641], ["Tb", 0.0066, 0.1554, 0.6456], ["O", 0.9209, 0.3054, 0.8745], ["O", 0.1679, 0.3395, 0.6167], ["O", 0.9791, 0.1921, 0.7241], ["O", 0.7647, 0.0076, 0.8881], ["N", 0.6342, 0.6462, 0.9019], ["Y", 0.4334, 0.6801, 0.7156], ["Y", 0.4402, 0.2005, 0.8256], ["O", 0.9471, 0.3904, 0.7785], ["O", 0.7464, 0.0825, 0.7761], ["Y", 0.2824, 0.3054, 0.9328], ["O", 0.1495, 0.3282, 0.9667], ["O", 0.6907, 0.5023, 0.7676], ["Y", 0.8727, 0.7787, 0.762], ["Y", 0.6169, 0.8687, 0.7918], ["O", 0.5125, 0.0084, 0.9658], ["Y", 0.2089, 0.5045, 0.648], ["O", 0.4345, 0.0434, 0.8587], ["O", 0.3893, 0.1041, 0.6697], ["N", 0.863, 0.7198, 0.9614], ["Y", 0.1705, 0.9621, 0.6455], ["Y", 0.3385, 0.811, 0.8317], ["Y", 0.6451, 0.6791, 0.6458], ["O", 0.3978, 0.8603, 0.7051], ["Tb", 0.8062, 0.9716, 0.7053], ["O", 0.7096, 0.2919, 0.7256], ["Y", 0.1506, 0.7624, 0.711], ["O", 0.6587, 0.84, 0.6179], ["O", 0.9654, 0.9359, 0.8655], ["O", 0.0589, 0.1553, 0.9193], ["O", 0.4713, 0.4259, 0.8149], ["O", 0.4961, 0.4979, 0.619], ["Y", 0.0024, 0.3383, 0.9342], ["Y", 0.7091, 0.55, 0.9348], ["O", 0.2199, 0.3029, 0.6702], ["O", 0.5077, 0.0118, 0.6192], ["O", 0.1739, 0.8341, 0.9665], ["O", 0.0209, 0.0016, 0.617], ["Y", 0.6994, 0.264, 0.7744], ["O", 0.021, 0.5172, 0.6183], ["N", 0.8466, 0.1645, 0.6182], ["O", 0.0668, 0.7313, 0.7593], ["O", 0.1821, 0.5701, 0.7255], ["O", 0.6765, 0.3479, 0.6197], ["O", 0.012, 0.5091, 0.9622], ["O", 0.6709, 0.0158, 0.6759], ["Y", 0.2163, 0.7163, 0.933], ["O", 0.142, 0.8544, 0.9101], ["N", 0.7009, 0.3235, 0.8268], ["O", 0.4949, 0.4976, 0.9619], ["Tb", 0.478, 0.1487, 0.9374], ["O", 0.4448, 0.8373, 0.9168], ["Y", 0.7177, 0.8096, 0.8659], ["Y", 0.6681, 0.1331, 0.8678], ["Tb", 0.7001, 0.5368, 0.8131], ["O", 0.359, 0.1932, 0.9051], ["O", 0.3253, 0.1668, 0.6186], ["Y", 0.9069, 0.5633, 0.6524], ["O", 0.5785, 0.879, 0.8381], ["O", 0.9197, 0.5795, 0.7025], ["O", 0.8367, 0.168, 0.9639], ["O", 0.6695, 0.504, 0.6688], ["O", 0.6499, 0.8294, 0.9634], ["O", 0.6504, 0.3416, 0.9628], ["N", 0.3777, 0.814, 0.7858], ["Tb", 0.6837, 0.5002, 0.715], ["Y", 0.4459, 0.8552, 0.6562], ["N", 0.4515, 0.1774, 0.7788], ["Y", 0.0026, 0.1549, 0.8746], ["Y", 0.7073, 0.1899, 0.6444], ["O", 0.0067, 0.209, 0.8228]]}, "structure_after_r2scan": {"lattice_angstrom": [[9.228, 5.328, 0.0], [-9.228, 5.328, 0.0], [0.0, 0.0, 47.042]], "sites_fractional": [["Si", 0.0012, 0.4976, 0.5833], ["Si", 0.1677, 0.8315, 0.5744], ["Si", 0.0021, 0.0015, 0.5825], ["Si", 0.1649, 0.3326, 0.5823], ["Si", 0.3361, 0.6694, 0.5833], ["Si", 0.3311, 0.1676, 0.5843], ["Si", 0.4989, 0.4966, 0.5834], ["Si", 0.6657, 0.8341, 0.5839], ["Si", 0.5042, 0.0016, 0.5843], ["Si", 0.6696, 0.3344, 0.5842], ["Si", 0.8347, 0.6646, 0.5842], ["Si", 0.8352, 0.1655, 0.5826], ["C", 0.1679, 0.665, 0.5689], ["C", 0.3352, 0.0011, 0.5704], ["C", 0.1674, 0.1671, 0.5691], ["C", 0.3342, 0.5011, 0.5699], ["C", 0.5007, 0.835, 0.5697], ["C", 0.5001, 0.3311, 0.5702], ["C", 0.6677, 0.666, 0.5706], ["C", 0.8338, 0.9967, 0.5692], ["C", 0.6667, 0.1671, 0.5696], ["C", 0.8355, 0.5005, 0.57], ["C", 0.9998, 0.832, 0.5695], ["C", 0.0009, 0.334, 0.5686], ["Si", 0.1667, 0.6654, 0.5282], ["Si", 0.3346, 0.0011, 0.5287], ["Si", 0.1668, 0.1675, 0.5293], ["Si", 0.3339, 0.5003, 0.5296], ["Si", 0.5009, 0.8339, 0.5296], ["Si", 0.4998, 0.3329, 0.5298], ["Si", 0.6666, 0.6661, 0.5299], ["Si", 0.8332, 0.9995, 0.5294], ["Si", 0.6667, 0.1666, 0.5297], ["Si", 0.8329, 0.4992, 0.5297], ["Si", 0.9988, 0.8327, 0.5284], ["Si", 0.9996, 0.3332, 0.5292], ["C", 0.1667, 0.5, 0.5158], ["C", 0.3333, 0.8333, 0.5158], ["C", 0.1667, 1.0, 0.5158], ["C", 0.3333, 0.3333, 0.5158], ["C", 0.5, 0.6667, 0.5158], ["C", 0.5, 0.1667, 0.5158], ["C", 0.6667, 0.5, 0.5158], ["C", 0.8333, 0.8333, 0.5158], ["C", 0.6667, 1.0, 0.5158], ["C", 0.8333, 0.3333, 0.5158], ["C", 0.0, 0.6667, 0.5158], ["C", 0.0, 0.1667, 0.5158], ["Si", 0.1667, 0.5, 0.4755], ["Si", 0.3333, 0.8333, 0.4755], ["Si", 0.1667, 1.0, 0.4755], ["Si", 0.3333, 0.3333, 0.4755], ["Si", 0.5, 0.6667, 0.4755], ["Si", 0.5, 0.1667, 0.4755], ["Si", 0.6667, 0.5, 0.4755], ["Si", 0.8333, 0.8333, 0.4755], ["Si", 0.6667, 1.0, 0.4755], ["Si", 0.8333, 0.3333, 0.4755], ["Si", 0.0, 0.6667, 0.4755], ["Si", 0.0, 0.1667, 0.4755], ["C", 0.1667, 0.6667, 0.4621], ["C", 0.3333, 0.0, 0.4621], ["C", 0.1667, 0.1667, 0.4621], ["C", 0.3333, 0.5, 0.4621], ["C", 0.5, 0.8333, 0.4621], ["C", 0.5, 0.3333, 0.4621], ["C", 0.6667, 0.6667, 0.4621], ["C", 0.8333, 0.0, 0.4621], ["C", 0.6667, 0.1667, 0.4621], ["C", 0.8333, 0.5, 0.4621], ["C", 0.0, 0.8333, 0.4621], ["C", 0.0, 0.3333, 0.4621], ["Si", 0.1667, 0.6667, 0.422], ["Si", 0.3333, 0.0, 0.422], ["Si", 0.1667, 0.1667, 0.422], ["Si", 0.3333, 0.5, 0.422], ["Si", 0.5, 0.8333, 0.422], ["Si", 0.5, 0.3333, 0.422], ["Si", 0.6667, 0.6667, 0.422], ["Si", 0.8333, 0.0, 0.422], ["Si", 0.6667, 0.1667, 0.422], ["Si", 0.8333, 0.5, 0.422], ["Si", 0.0, 0.8333, 0.422], ["Si", 0.0, 0.3333, 0.422], ["C", 1.0, 0.5, 0.4087], ["C", 0.1667, 0.8333, 0.4087], ["C", 0.0, 0.0, 0.4087], ["C", 0.1667, 0.3333, 0.4087], ["C", 0.3333, 0.6667, 0.4087], ["C", 0.3333, 0.1667, 0.4087], ["C", 0.5, 0.5, 0.4087], ["C", 0.6667, 0.8333, 0.4087], ["C", 0.5, 1.0, 0.4087], ["C", 0.6667, 0.3333, 0.4087], ["C", 0.8333, 0.6667, 0.4087], ["C", 0.8333, 0.1667, 0.4087], ["Si", 1.0, 0.5, 0.3685], ["Si", 0.1667, 0.8333, 0.3685], ["Si", 0.0, 0.0, 0.3685], ["Si", 0.1667, 0.3333, 0.3685], ["Si", 0.3333, 0.6667, 0.3685], ["Si", 0.3333, 0.1667, 0.3685], ["Si", 0.5, 0.5, 0.3685], ["Si", 0.6667, 0.8333, 0.3685], ["Si", 0.5, 1.0, 0.3685], ["Si", 0.6667, 0.3333, 0.3685], ["Si", 0.8333, 0.6667, 0.3685], ["Si", 0.8333, 0.1667, 0.3685], ["C", 0.1667, 0.6667, 0.355], ["C", 0.3333, 0.0, 0.355], ["C", 0.1667, 0.1667, 0.355], ["C", 0.3333, 0.5, 0.355], ["C", 0.5, 0.8333, 0.355], ["C", 0.5, 0.3333, 0.355], ["C", 0.6667, 0.6667, 0.355], ["C", 0.8333, 0.0, 0.355], ["C", 0.6667, 0.1667, 0.355], ["C", 0.8333, 0.5, 0.355], ["C", 0.0, 0.8333, 0.355], ["C", 0.0, 0.3333, 0.355], ["H", 0.1667, 0.6667, 0.3323], ["H", 0.3333, 0.0, 0.3323], ["H", 0.1667, 0.1667, 0.3323], ["H", 0.3333, 0.5, 0.3323], ["H", 0.5, 0.8333, 0.3323], ["H", 0.5, 0.3333, 0.3323], ["H", 0.6667, 0.6667, 0.3323], ["H", 0.8333, 0.0, 0.3323], ["H", 0.6667, 0.1667, 0.3323], ["H", 0.8333, 0.5, 0.3323], ["H", 0.0, 0.8333, 0.3323], ["H", 0.0, 0.3333, 0.3323], ["Si", 0.9999, 0.5021, 0.9975], ["Si", 0.173, 0.8334, 0.0011], ["Si", 0.9989, 0.0015, 0.0084], ["Si", 0.1619, 0.3334, 0.0007], ["Si", 0.3324, 0.6656, 0.0008], ["Si", 0.3233, 0.1598, 0.9986], ["Si", 0.4967, 0.496, 0.9982], ["Si", 0.6587, 0.8262, 0.9981], ["Si", 0.5008, 0.999, 0.0002], ["Si", 0.663, 0.3345, 0.998], ["Si", 0.8386, 0.6782, 0.9969], ["Si", 0.8319, 0.1676, 0.9988], ["C", 0.1644, 0.664, 0.0136], ["C", 0.335, 0.0006, 0.0137], ["C", 0.1644, 0.1689, 0.0148], ["C", 0.3327, 0.4979, 0.0131], ["C", 0.4995, 0.8327, 0.0137], ["C", 0.4949, 0.3298, 0.0121], ["C", 0.6651, 0.6645, 0.0118], ["C", 0.828, 0.997, 0.0122], ["C", 0.6673, 0.1692, 0.0125], ["C", 0.8329, 0.5038, 0.0106], ["C", 0.0045, 0.8361, 0.0138], ["C", 0.9962, 0.3343, 0.0128], ["Si", 0.1662, 0.6657, 0.0534], ["Si", 0.3344, 0.0004, 0.0534], ["Si", 0.1673, 0.1677, 0.0547], ["Si", 0.3337, 0.4997, 0.0532], ["Si", 0.4998, 0.8328, 0.0534], ["Si", 0.4992, 0.3325, 0.0526], ["Si", 0.6655, 0.6652, 0.0525], ["Si", 0.8314, 0.9994, 0.0539], ["Si", 0.667, 0.1681, 0.0529], ["Si", 0.8328, 0.5004, 0.052], ["Si", 0.0008, 0.833, 0.0544], ["Si", 0.9988, 0.3343, 0.053], ["C", 0.1667, 0.5, 0.0668], ["C", 0.3333, 0.8333, 0.0668], ["C", 0.1667, 1.0, 0.0668], ["C", 0.3333, 0.3333, 0.0668], ["C", 0.5, 0.6667, 0.0668], ["C", 0.5, 0.1667, 0.0668], ["C", 0.6667, 0.5, 0.0668], ["C", 0.8333, 0.8333, 0.0668], ["C", 0.6667, 1.0, 0.0668], ["C", 0.8333, 0.3333, 0.0668], ["C", 0.0, 0.6667, 0.0668], ["C", 0.0, 0.1667, 0.0668], ["Si", 0.1667, 0.5, 0.107], ["Si", 0.3333, 0.8333, 0.107], ["Si", 0.1667, 1.0, 0.107], ["Si", 0.3333, 0.3333, 0.107], ["Si", 0.5, 0.6667, 0.107], ["Si", 0.5, 0.1667, 0.107], ["Si", 0.6667, 0.5, 0.107], ["Si", 0.8333, 0.8333, 0.107], ["Si", 0.6667, 1.0, 0.107], ["Si", 0.8333, 0.3333, 0.107], ["Si", 0.0, 0.6667, 0.107], ["Si", 0.0, 0.1667, 0.107], ["C", 0.1667, 0.6667, 0.1205], ["C", 0.3333, 0.0, 0.1205], ["C", 0.1667, 0.1667, 0.1205], ["C", 0.3333, 0.5, 0.1205], ["C", 0.5, 0.8333, 0.1205], ["C", 0.5, 0.3333, 0.1205], ["C", 0.6667, 0.6667, 0.1205], ["C", 0.8333, 0.0, 0.1205], ["C", 0.6667, 0.1667, 0.1205], ["C", 0.8333, 0.5, 0.1205], ["C", 0.0, 0.8333, 0.1205], ["C", 0.0, 0.3333, 0.1205], ["Si", 0.1667, 0.6667, 0.1606], ["Si", 0.3333, 0.0, 0.1606], ["Si", 0.1667, 0.1667, 0.1606], ["Si", 0.3333, 0.5, 0.1606], ["Si", 0.5, 0.8333, 0.1606], ["Si", 0.5, 0.3333, 0.1606], ["Si", 0.6667, 0.6667, 0.1606], ["Si", 0.8333, 0.0, 0.1606], ["Si", 0.6667, 0.1667, 0.1606], ["Si", 0.8333, 0.5, 0.1606], ["Si", 0.0, 0.8333, 0.1606], ["Si", 0.0, 0.3333, 0.1606], ["C", 1.0, 0.5, 0.1738], ["C", 0.1667, 0.8333, 0.1738], ["C", 0.0, 0.0, 0.1738], ["C", 0.1667, 0.3333, 0.1738], ["C", 0.3333, 0.6667, 0.1738], ["C", 0.3333, 0.1667, 0.1738], ["C", 0.5, 0.5, 0.1738], ["C", 0.6667, 0.8333, 0.1738], ["C", 0.5, 1.0, 0.1738], ["C", 0.6667, 0.3333, 0.1738], ["C", 0.8333, 0.6667, 0.1738], ["C", 0.8333, 0.1667, 0.1738], ["Si", 1.0, 0.5, 0.2141], ["Si", 0.1667, 0.8333, 0.2141], ["Si", 0.0, 0.0, 0.2141], ["Si", 0.1667, 0.3333, 0.2141], ["Si", 0.3333, 0.6667, 0.2141], ["Si", 0.3333, 0.1667, 0.2141], ["Si", 0.5, 0.5, 0.2141], ["Si", 0.6667, 0.8333, 0.2141], ["Si", 0.5, 1.0, 0.2141], ["Si", 0.6667, 0.3333, 0.2141], ["Si", 0.8333, 0.6667, 0.2141], ["Si", 0.8333, 0.1667, 0.2141], ["C", 0.1667, 0.6667, 0.2275], ["C", 0.3333, 0.0, 0.2275], ["C", 0.1667, 0.1667, 0.2275], ["C", 0.3333, 0.5, 0.2275], ["C", 0.5, 0.8333, 0.2275], ["C", 0.5, 0.3333, 0.2275], ["C", 0.6667, 0.6667, 0.2275], ["C", 0.8333, 0.0, 0.2275], ["C", 0.6667, 0.1667, 0.2275], ["C", 0.8333, 0.5, 0.2275], ["C", 0.0, 0.8333, 0.2275], ["C", 0.0, 0.3333, 0.2275], ["H", 0.1667, 0.6667, 0.2502], ["H", 0.3333, 0.0, 0.2502], ["H", 0.1667, 0.1667, 0.2502], ["H", 0.3333, 0.5, 0.2502], ["H", 0.5, 0.8333, 0.2502], ["H", 0.5, 0.3333, 0.2502], ["H", 0.6667, 0.6667, 0.2502], ["H", 0.8333, 0.0, 0.2502], ["H", 0.6667, 0.1667, 0.2502], ["H", 0.8333, 0.5, 0.2502], ["H", 0.0, 0.8333, 0.2502], ["H", 0.0, 0.3333, 0.2502], ["N", 0.6814, 0.7215, 0.7297], ["Y", 0.4583, 0.1, 0.7127], ["O", 0.2275, 0.3581, 0.7761], ["O", 0.3318, 0.6638, 0.9668], ["Tb", 0.9416, 0.3642, 0.7136], ["N", 0.9955, 0.9685, 0.6794], ["Tb", 0.2373, 0.9208, 0.7721], ["Y", 0.0627, 0.9216, 0.9427], ["O", 0.2017, 0.9074, 0.8213], ["O", 0.2186, 0.161, 0.8471], ["N", 0.4461, 0.626, 0.6687], ["Y", 0.4176, 0.321, 0.6553], ["N", 0.2871, 0.139, 0.9634], ["N", 0.1728, 0.5323, 0.8241], ["N", 0.7817, 0.7484, 0.8089], ["O", 0.8445, 0.6711, 0.6193], ["Y", 0.6687, 0.9861, 0.9325], ["Tb", 0.939, 0.3531, 0.8283], ["Tb", 0.1738, 0.1406, 0.708], ["Y", 0.9846, 0.1629, 0.771], ["N", 0.4355, 0.3109, 0.7173], ["O", 0.2233, 0.4856, 0.9188], ["O", 0.6581, 0.1654, 0.9113], ["N", 0.036, 0.9768, 0.7716], ["Y", 0.4638, 0.6436, 0.9307], ["O", 0.9434, 0.3509, 0.6672], ["Tb", 0.167, 0.5615, 0.773], ["Tb", 0.2205, 0.9846, 0.8746], ["O", 0.2353, 0.9643, 0.7254], ["O", 0.3277, 0.6753, 0.6179], ["Tb", 0.2468, 0.3632, 0.823], ["Y", 0.0146, 0.9504, 0.819], ["O", 0.1263, 0.7389, 0.6613], ["Y", 0.428, 0.3396, 0.7641], ["Tb", 0.9887, 0.1419, 0.6471], ["O", 0.9098, 0.2739, 0.8723], ["O", 0.1615, 0.3295, 0.617], ["O", 0.9778, 0.168, 0.7233], ["O", 0.7533, 0.9812, 0.8874], ["N", 0.6238, 0.6231, 0.9021], ["Y", 0.4323, 0.6582, 0.7135], ["Y", 0.4309, 0.1637, 0.8236], ["O", 0.939, 0.3555, 0.7758], ["O", 0.7397, 0.0475, 0.7739], ["Y", 0.2758, 0.2911, 0.9324], ["O", 0.1485, 0.3205, 0.9666], ["O", 0.687, 0.4726, 0.768], ["Y", 0.8659, 0.7431, 0.7622], ["Y", 0.6117, 0.8348, 0.791], ["O", 0.5093, 0.0011, 0.9656], ["Y", 0.1993, 0.4926, 0.6479], ["O", 0.4262, 0.0104, 0.8572], ["O", 0.3458, 0.0992, 0.6732], ["N", 0.8644, 0.7223, 0.9616], ["Y", 0.1527, 0.9491, 0.6479], ["Y", 0.3317, 0.7771, 0.83], ["Y", 0.653, 0.6627, 0.6451], ["O", 0.403, 0.8435, 0.6999], ["Tb", 0.8082, 0.9477, 0.7059], ["O", 0.7007, 0.2635, 0.7241], ["Y", 0.1485, 0.7383, 0.7091], ["O", 0.6492, 0.8255, 0.6185], ["O", 0.955, 0.9072, 0.8654], ["O", 0.0491, 0.1422, 0.9196], ["O", 0.4643, 0.3913, 0.814], ["O", 0.497, 0.4885, 0.6182], ["Y", 0.9995, 0.3273, 0.9349], ["Y", 0.7085, 0.5449, 0.9366], ["O", 0.205, 0.2917, 0.6707], ["O", 0.5041, 0.0053, 0.6193], ["O", 0.1757, 0.8308, 0.9665], ["O", 0.0148, 0.9959, 0.617], ["Y", 0.6917, 0.2304, 0.7729], ["O", 0.0202, 0.51, 0.6176], ["N", 0.8389, 0.1587, 0.6175], ["O", 0.0599, 0.6968, 0.7577], ["O", 0.1837, 0.5494, 0.7227], ["O", 0.6805, 0.3411, 0.619], ["O", 0.0097, 0.5028, 0.962], ["O", 0.6982, 0.003, 0.6726], ["Y", 0.2126, 0.7044, 0.9338], ["O", 0.1273, 0.8273, 0.91], ["N", 0.6887, 0.2839, 0.8251], ["O", 0.4957, 0.4923, 0.9622], ["Tb", 0.4782, 0.1442, 0.9376], ["O", 0.4411, 0.8245, 0.9168], ["Y", 0.7076, 0.7816, 0.8655], ["Y", 0.6595, 0.11, 0.8676], ["Tb", 0.6942, 0.5036, 0.8136], ["O", 0.3356, 0.1598, 0.9051], ["O", 0.3214, 0.157, 0.6188], ["Y", 0.9014, 0.5461, 0.6521], ["O", 0.5655, 0.8353, 0.8367], ["O", 0.9153, 0.5563, 0.702], ["O", 0.8326, 0.1595, 0.9638], ["O", 0.6646, 0.484, 0.668], ["O", 0.646, 0.8213, 0.9635], ["O", 0.6501, 0.3366, 0.9627], ["N", 0.3736, 0.7821, 0.7841], ["Tb", 0.6783, 0.4839, 0.7147], ["Y", 0.4736, 0.8377, 0.6527], ["N", 0.4437, 0.1465, 0.776], ["Y", 0.9906, 0.1245, 0.8748], ["Y", 0.7047, 0.1829, 0.6444], ["O", 0.9997, 0.1776, 0.8217]]}, "definitions": "The barrier for holes is the channel's valence edge less the insulator's, and that for electrons is the insulator's conduction edge less the channel's. By our own rule, the glass's valence edge passes over one filled level for every 20 anions, which in oxides usually puts it 0.2 to 0.7 eV under the highest, and with nitrogen can put it further. Its conduction edge passes over up to as many empty levels that are spread over fewer than ten atoms.", "run_times": ["r²SCAN and HSE06 on the channel's crystal in our DFT code (8 atoms): 8 s on 16 vCPUs (Intel Xeon).", "melt, quench and vibrations of the glass with PET-MAD, 6 runs (97 atoms): 1,461 to 2,241 s each on 4 vCPUs (AMD EPYC).", "r²SCAN relaxation of the glass in our DFT code, 6 runs (97 atoms): 212 to 545 s each on 16 vCPUs (Intel Xeon).", "levels of the glass in our DFT code, once with HSE06 and twice with dielectric-dependent PBE0, 6 runs (97 atoms): 328 to 853 s each on 16 vCPUs (Intel Xeon).", "melt and quench of the insulator on the channel with PET-MAD, 10 runs (273 atoms): 645 to 2,312 s each on 16 vCPUs (AMD EPYC, Intel Xeon).", "r²SCAN relaxation of the stack in our DFT code, 10 runs (369 atoms): 229 to 642 s each on 16 vCPUs (Intel Xeon)."]}